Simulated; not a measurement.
{"formula": "K2Hg2NiBr8", "space_group": "C2/m", "property": "magnetic ground state among collinear orders", "method": {"name": "r²SCAN+U+rVV10 (U = 2.4 eV on Ni)", "program": "dft", "known_error": "On oxides and halides with a U in our tests, it told rightly whether a magnet has a net moment or is an antiferromagnet in 158 of 184, missed measured ordered moments by 0.3 μB on average, and gave an order to 10 of 11 that really have none. Its competing phases and elements may have used any of our builds. Put on one zero, their energies agreed within 0.13 meV per atom in nine of ten, but about one magnetic run in fifty ended in another state."}, "notes": ["The moments are spins alone, and a site's is that within a sphere whose radius is about 0.4 of its atom's shortest bond.", "A label such as Br3 counts that element's sites, in the structure's order.", "The values with spin–orbit coupling rest on a further run, with no atom moved and the spins started along c. All the others leave it out.", "In our tests on five chlorides and bromides, the gap in r²SCAN with a U was up to 1.5 eV too narrow."], "caution": "Some of these results are doubtful; see the notes after them.", "values": {"magnetic_order": "antiferromagnetic", "kind_of_order_is_decided_in_this_method": true, "net_moment_μB_per_formula_unit": 0.0, "site_moments_μB": {"Ni": [1.64, -1.64], "Br3": [0.04, -0.04]}, "with_spin_orbit": {"sizes_of_spin_moments_μB": {"Ni": 1.64}}, "without_it_on_the_same_k_points": {"sizes_of_spin_moments_μB": {"Ni": 1.64}}, "list_of_orders": [{"order": "the ground state's order (spins opposed in half of the Ni–Ni pairs at 6.90 Å and none at 9.44 Å)", "energy_meV_per_magnetic_atom": -4.5}, {"order": "spins opposed in half of the Ni–Ni pairs at 6.90 Å and all at 9.44 Å", "energy_meV_per_magnetic_atom": -4.5}, {"order": "spins opposed in all of the Ni–Ni pairs at 6.90 Å and none at 9.44 Å", "energy_meV_per_magnetic_atom": -0.1}, {"order": "spins opposed in none of the Ni–Ni pairs at 6.90 Å and all at 9.44 Å", "energy_meV_per_magnetic_atom": -0.1}, {"order": "parallel spins", "energy_meV_per_magnetic_atom": 0}]}, "structure": {"cell": {"a": 11.777, "b": 7.189, "c": 9.438, "beta": 105.88}, "sites": [["K", "4i", 0.4051, 0, 0.1721], ["Hg", "4i", 0.1395, 0, 0.3871], ["Ni", "2a", 0, 0, 0], ["Br", "4i", 0.0792, 0, 0.7199], ["Br", "4i", 0.3543, 0, 0.5067], ["Br", "8j", 0.1429, 0.2424, 0.1253]], "relaxed_in": "r²SCAN+U+rVV10 (U = 2.4 eV on Ni)", "starting_structure": "a calculated one, made by putting other elements into a structure from the Materials Project or the Crystallography Open Database and relaxing it with the learned potential PET-OMat"}, "ground_state": {"method": "r²SCAN+U+rVV10", "program": "dft", "energy_above_hull_meV_per_atom": 41}, "notes_on_the_results": {"notes": ["By their coarse meshes of k-points, the list's energies can be several meV off.", "Spins are opposed in half of the Ni–Ni pairs at 6.90 Å and in all at 7.19 Å. The spins form alternating (110) layers, 6.1 Å apart. With its spins parallel, the net moment is 2.00 μB per formula unit, which counts the spin outside the spheres too.", "This is the lowest state found from 15 collinear starts. The list's distances and energies, per Ni, are from rougher runs with fewer k-points, on one structure close to the final one. With the two compared states relaxed and with the full k-points, this state lies 4.5 meV per Ni below parallel spins. The list leaves out further states."]}}